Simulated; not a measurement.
{"formula": "B8O", "space_group": "P2_1/m", "property": "relaxed structure and formation energy", "method": {"name": "r²SCAN", "program": "dft", "known_error": "On alloys and other crystals with few anions or none in our tests, it missed measured formation enthalpies by 0.05 eV per atom and volumes by 1.5% on average. Its competing phases and elements may have used any of our builds. Put on one zero, their energies agreed within 0.13 meV per atom in nine of ten, but about one magnetic run in fifty ended in another state."}, "notes": ["A learned potential took the relaxation's first steps, and DFT finished it. No distortion of lower symmetry was looked for, except any that an order of spins or orbitals brings, so the crystal may be unstable against one.", "The hull is built from a list of measured and predicted phases of these elements, in the same method. Most of those were relaxed by a learned potential and then loosely by DFT, which in a few left the potential's cell as it was.", "A label such as B1 counts that element's sites, in the structure's order.", "The formation energy is relative to α-rhombohedral B and O₂ molecules.", "The relaxed crystal is itself among the listed phases, one from the Materials Project.", "The gap in r²SCAN is typically 20 to 30% too narrow, by our tests."], "caution": "Some of these results are doubtful; see the notes after them.", "values": {"formation_energy_eV_per_atom": -0.566, "energy_above_hull_meV_per_atom": 20, "cohesive_energy_eV_per_atom": 6.38, "band_gap_eV": 2.71, "density_g_per_cm3": 2.57, "volume_Å3_per_atom": 7.37, "magnetic_order": "none", "dimensions_of_bonding": 3, "is_polar": false, "nearest_neighbours_Å": {"B–O": 1.45, "B–B": 1.68}, "neighbours": {"B1 and B11": "5 B at 1.77 to 1.84 Å", "B2, B7, B8, B12, B13 and B14": "1 O at 1.45 to 1.49 Å and 5 B at 1.74 to 1.81 Å", "B3, B5, B9, B15 and B16": "6 B at 1.68 to 1.84 Å", "B4, B6 and B10": "6 B at 1.68 to 1.81 Å", "O1, O2 and O3": "3 B at 1.45 to 1.49 Å"}, "lowest_mixture_of_other_formulas": [{"formula": "B6O", "space_group": "R-3m", "share_of_atoms": 0.778, "formation_energy_eV_per_atom": -0.753, "structure_is_from": "the Materials Project"}, {"formula": "B", "share_of_atoms": 0.222}], "energy_above_that_mixture_meV_per_atom": 20}, "structure": {"cell": {"a": 7.336, "b": 5.301, "c": 10.24, "beta": 92.39}, "sites": [["B", "2e", 0.0318, 0.25, 0.1989], ["B", "2e", 0.0452, 0.25, 0.6871], ["B", "2e", 0.2424, 0.25, 0.7965], ["B", "2e", 0.2439, 0.25, 0.9609], ["B", "2e", 0.2488, 0.25, 0.2963], ["B", "2e", 0.2492, 0.25, 0.4611], ["B", "2e", 0.4508, 0.25, 0.0633], ["B", "2e", 0.4498, 0.25, 0.5669], ["B", "4f", 0.0759, 0.0847, 0.0456], ["B", "4f", 0.0807, 0.0806, 0.5433], ["B", "4f", 0.1764, 0.5302, 0.6989], ["B", "4f", 0.1858, 0.5106, 0.1986], ["B", "4f", 0.3086, 0.5121, 0.0567], ["B", "4f", 0.3092, 0.5156, 0.5584], ["B", "4f", 0.4116, 0.0802, 0.7139], ["B", "4f", 0.4173, 0.0837, 0.2094], ["O", "2e", 0.6282, 0.25, 0.5032], ["O", "2e", 0.6314, 0.25, 0.0035], ["O", "2e", 0.8666, 0.25, 0.7429]], "relaxed_in": "r²SCAN", "before_relaxation": {"source": "a calculated one from the Materials Project", "space_group": "P2_1/m", "cell": {"a": 7.359, "b": 5.319, "c": 10.272, "beta": 92.4}, "sites": [["B", "2e", 0.0309, 0.25, 0.1991], ["B", "2e", 0.0459, 0.25, 0.6872], ["B", "2e", 0.2428, 0.25, 0.7965], ["B", "2e", 0.2436, 0.25, 0.9609], ["B", "2e", 0.2483, 0.25, 0.2964], ["B", "2e", 0.2488, 0.25, 0.4613], ["B", "2e", 0.4504, 0.25, 0.0635], ["B", "2e", 0.4496, 0.25, 0.567], ["B", "4f", 0.0758, 0.0851, 0.0455], ["B", "4f", 0.0807, 0.0807, 0.5434], ["B", "4f", 0.1763, 0.5308, 0.6992], ["B", "4f", 0.1854, 0.5101, 0.1985], ["B", "4f", 0.3084, 0.5117, 0.0568], ["B", "4f", 0.309, 0.5153, 0.5587], ["B", "4f", 0.4117, 0.0804, 0.7139], ["B", "4f", 0.4168, 0.0839, 0.2097], ["O", "2e", 0.628, 0.25, 0.5029], ["O", "2e", 0.6312, 0.25, 0.0033], ["O", "2e", 0.8674, 0.25, 0.7435]]}}, "notes_on_the_results": {"notes": ["Another structure of this formula, one from the Materials Project in space group Cm, is level with the crystal, and has nearly the same volume.", "No moments survive from a start with parallel spins.", "Whether the band gap is direct is left open, since the calculated cell is nearly 4 copies of a smaller one, whose bands it folds together."]}, "run_times": {"relaxation_and_ground_state": ["The learned potential PET-MAD, first guess at the structure, which DFT may not use (54 atoms): 23 s on 4 vCPUs (AMD EPYC).", "r²SCAN single point, 2 runs (54 atoms): 12 s (32 k-points, spin-polarised) and 15 s (96 k-points) on 16 vCPUs (AMD EPYC).", "r²SCAN relaxation (54 atoms, 32 k-points, 6 steps): 12 s on 16 vCPUs (AMD EPYC).", "r²SCAN single point with band energies, 6 runs (54 atoms, 24 k-points): from 6 s (bands at 5 k-points) to 17 s (bands at 74 k-points) on 16 vCPUs (AMD EPYC), summing to 63 s.", "Together these used 29 vCPU-minutes."]}}